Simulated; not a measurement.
{"material": "amorphous SiO₂/largely crystalline HfO₂ with an oxide layer of 50% In and 50% Zr", "family": "dipole layers between amorphous silica and largely crystalline hafnia", "design": {"dopant": "Zr", "codopant": "In", "share": 50}, "added_cations_1e14_per_cm2": {"In": 3.63, "Zr": 3.63}, "method": "Learned potentials made this structure. NEP89 quenched the two films, and PET-MAD relaxed them, and then, with every mass set to 25 u, melted the middle of the stack at 5000 K, held it at 3200 K for 4.5 ps, cooled it to 1400 K in 9 ps and then to 100 K, and relaxed it. r²SCAN at 500 eV (PAW, Γ point, dipole correction) then relaxed it for up to 12 steps, towards 0.12 eV/Å. Atoms tagged 0 stayed where the potentials put them, and those tagged 2 moved as one body. The undoped stacks' and crystalline oxides' values were calculated beforehand in the DFT code, with the same PAW files. A threshold shift is the vacuum step of a blank, which is the same stack with a layer of HfO₂, less this stack's.", "check_against_measurements": "This method missed its check: for six elements, differences between mean shifts were 0.32 V off, where 0.25 was allowed and predicting no change gives 0.44. That supports a large change's direction, and not its size. The other quantities are unchecked. No measured shift was compared for In. No measured shift was compared for Zr.", "limits": "There is no silicon channel, gate metal or fixed charge, and the layer was put at the interface by hand. The potentials have no explicit long-range electrostatics. PET-MAD's energies favour large dipoles more than r²SCAN's do, so it probably exaggerates differences between layers. The slab's free faces can set its gap. The melt's height is fixed by an assumed volume for each oxide, which the added thickness mostly repeats.", "note": "This is one small glass. Its step scatters from glass to glass by 0.6 to 1.2 V, depending on the layer, so only the mean of many is a prediction. A state's shares are as the DFT code divides it among the atoms, and another division would give other shares.", "zero_of_the_shifts": "The blank only adds HfO₂ to HfO₂, which should shift nothing, yet its vacuum step lies 0.26 ± 0.05 V from that of the stack with no layer, for an unknown cause. So the zero of these shifts is unsure by about that much, and those from the blank were mostly more negative than the measured ones. This layer's mean shift is negative from the blank and positive from the stack with no layer, so the calculation doesn't show which way it moves a threshold.", "threshold_shift_of_all_cells_V": {"mean": -0.121, "standard_error": 0.066, "cells": 128, "mean_from_the_stack_with_no_layer": 0.144}, "r2SCAN": {"vacuum_step_hafnia_less_silica_eV": 0.176, "slab_gap_eV": 2.977, "highest_filled_state_shares": {"Si": 0.0, "O": 0.95, "Hf": 0.05, "In": 0.0, "Zr": 0.0}, "lowest_empty_state_shares": {"Si": 0.01, "O": 0.51, "Hf": 0.05, "In": 0.37, "Zr": 0.06}, "threshold_shift_V": -0.572, "largest_force_left_eV_per_angstrom": 0.064, "dopants": {"In": {"effective_coordination_number": 4.48, "oxygen_bond_angstrom": 2.126, "share_of_its_oxygens_on_Si": 0.33, "share_of_its_oxygens_on_Hf": 0.56}, "Zr": {"effective_coordination_number": 5.53, "oxygen_bond_angstrom": 2.113, "share_of_its_oxygens_on_Si": 0.25, "share_of_its_oxygens_on_Hf": 0.6}}, "Si_O_Si_bridges": 42, "oxygens_on_one_Si": 12, "O_O_bonds": 0}, "structure_from_the_learned_potentials": {"cell_angstrom": [10.5, 10.5, 30.0], "elements": "Si O O Si Si Si Si O O Si Si O Si O O O O O O Si O O Si O O O O Si O Si O Si O O O O O O Si O O O Si O Si O Si Si O Si O Si Si O O Si O O O O O O O Si O Si O O O O O O O O O O Hf O O O O O O Hf Hf O Hf Hf Hf Hf O Hf O O Hf Hf Hf O O O O O O Hf Hf O O O O O O O Hf O O Hf O O O O O Hf O Hf O O O O O O O Hf O Hf O Hf Hf O O O Hf O Hf Hf In O O O O O O Zr In In O Zr O O Zr In O O O O Zr O", "tags": "1110011111001010100011011001101010001010101110000111001010011011011101011112112112111111121112112111212211211121221112212111221212211211211122111111111111111111111111", "positions_angstrom": [[0.074, 0.452, 11.063], [4.396, 4.518, 10.808], [2.85, 8.308, 11.373], [3.596, 3.694, 6.655], [5.059, 10.08, 8.475], [8.384, 2.386, 12.091], [3.476, 9.699, 14.912], [10.241, 10.004, 12.379], [7.38, 6.376, 19.038], [1.719, 7.189, 11.707], [6.963, 6.134, 8.243], [6.933, 4.547, 8.533], [9.533, 8.476, 12.356], [4.485, 0.013, 5.265], [9.735, 1.763, 11.41], [4.47, 0.942, 7.779], [1.676, 0.417, 10.848], [0.477, 1.61, 7.922], [4.698, 9.013, 7.327], [1.615, 8.083, 7.114], [5.144, 3.15, 12.94], [10.167, 5.69, 9.412], [4.222, 6.594, 6.608], [0.415, 4.173, 11.689], [8.816, 2.991, 13.545], [10.227, 4.294, 7.264], [6.672, 10.283, 8.642], [4.158, 8.927, 12.114], [4.164, 0.643, 14.752], [5.058, 1.201, 6.262], [1.242, 1.997, 13.253], [3.952, 9.093, 5.864], [9.942, 10.368, 9.714], [4.401, 7.62, 5.327], [2.312, 8.982, 5.905], [0.42, 6.954, 7.042], [1.801, 9.872, 15.056], [8.428, 6.353, 7.54], [4.367, 3.296, 9.706], [5.656, 6.439, 7.35], [0.171, 7.657, 11.558], [4.059, 3.789, 8.203], [3.271, 0.597, 10.686], [3.398, 2.143, 10.31], [7.23, 3.244, 9.471], [4.502, 2.638, 5.811], [7.608, 0.792, 7.743], [0.862, 3.185, 7.739], [8.03, 2.126, 8.614], [6.9, 7.464, 11.17], [4.521, 5.652, 13.451], [0.816, 4.874, 10.247], [9.959, 5.845, 7.781], [2.048, 3.235, 6.639], [5.544, 8.341, 11.555], [10.395, 0.1, 8.176], [6.863, 7.06, 9.59], [1.39, 3.783, 9.166], [3.802, 5.15, 6.007], [4.027, 10.008, 9.713], [4.098, 0.121, 12.045], [8.996, 0.065, 7.314], [2.722, 4.098, 12.801], [4.262, 4.393, 12.426], [0.916, 9.347, 7.915], [1.184, 3.581, 13.026], [5.795, 2.566, 9.747], [7.016, 6.166, 12.092], [6.688, 1.162, 6.427], [1.931, 5.992, 10.633], [2.917, 7.122, 7.523], [7.917, 3.455, 10.929], [3.936, 10.311, 20.719], [3.983, 5.358, 19.331], [9.842, 9.713, 19.685], [6.784, 0.194, 24.735], [0.237, 4.967, 18.613], [10.454, 1.974, 15.991], [8.714, 5.971, 23.095], [1.921, 4.336, 17.712], [5.541, 6.098, 16.833], [9.978, 3.93, 22.354], [7.707, 4.886, 15.222], [6.078, 1.316, 17.4], [5.658, 8.358, 17.062], [1.002, 6.468, 19.756], [5.873, 9.911, 20.053], [4.415, 4.38, 17.518], [0.234, 2.335, 21.304], [5.312, 5.771, 23.605], [9.172, 7.55, 20.866], [5.649, 2.373, 21.62], [4.838, 7.804, 18.871], [3.624, 9.362, 23.563], [7.888, 3.26, 19.232], [10.364, 5.825, 21.679], [7.651, 7.549, 22.389], [3.895, 2.451, 20.454], [6.516, 2.166, 15.406], [2.047, 6.757, 16.227], [6.696, 4.772, 24.579], [1.561, 0.863, 20.528], [0.416, 7.472, 22.859], [5.544, 9.813, 23.545], [5.766, 6.237, 20.088], [6.384, 8.168, 20.925], [7.458, 2.637, 22.645], [6.347, 5.958, 21.945], [6.504, 1.484, 19.608], [3.528, 7.499, 21.18], [2.036, 2.434, 22.48], [9.697, 6.519, 17.752], [2.788, 0.506, 22.308], [6.11, 7.841, 23.715], [9.486, 1.975, 19.719], [2.851, 7.298, 19.382], [9.263, 4.667, 19.998], [6.43, 0.226, 21.928], [4.67, 4.058, 22.582], [9.279, 8.225, 13.929], [3.558, 6.502, 24.107], [2.863, 3.952, 21.512], [7.737, 7.687, 16.863], [8.815, 8.084, 18.778], [8.593, 9.228, 23.006], [9.937, 0.762, 22.45], [4.799, 10.436, 18.292], [8.949, 2.358, 24.684], [3.871, 8.86, 16.23], [1.885, 5.597, 22.072], [4.504, 1.248, 23.131], [7.694, 5.626, 17.089], [4.204, 2.337, 17.719], [8.226, 0.886, 23.566], [7.204, 1.3, 12.433], [10.216, 9.287, 21.774], [8.35, 4.013, 23.78], [1.27, 3.735, 20.225], [8.184, 1.588, 17.5], [6.407, 3.976, 20.383], [2.508, 7.63, 22.863], [1.503, 9.561, 22.611], [5.686, 1.504, 13.715], [3.142, 0.987, 19.133], [0.197, 0.606, 14.302], [8.173, 8.458, 11.49], [6.481, 10.135, 16.273], [3.906, 8.713, 13.692], [7.181, 9.274, 18.642], [6.468, 3.791, 17.705], [1.864, 6.754, 13.234], [2.574, 5.671, 14.7], [6.505, 6.154, 14.044], [1.811, 2.865, 16.311], [3.545, 4.072, 15.71], [8.13, 9.119, 15.377], [0.972, 4.301, 14.512], [6.458, 8.062, 14.8], [10.041, 0.71, 18.191], [1.357, 8.602, 16.727], [2.129, 8.949, 18.604], [1.524, 1.22, 17.842], [9.062, 4.026, 17.44], [9.831, 9.371, 17.048], [8.505, 2.795, 15.55], [8.709, 0.491, 14.837]]}, "structure_after_r2SCAN": {"cell_angstrom": [10.5, 10.5, 30.0], "elements": "Si O O Si Si Si Si O O Si Si O Si O O O O O O Si O O Si O O O O Si O Si O Si O O O O O O Si O O O Si O Si O Si Si O Si O Si Si O O Si O O O O O O O Si O Si O O O O O O O O O O Hf O O O O O O Hf Hf O Hf Hf Hf Hf O Hf O O Hf Hf Hf O O O O O O Hf Hf O O O O O O O Hf O O Hf O O O O O Hf O Hf O O O O O O O Hf O Hf O Hf Hf O O O Hf O Hf Hf In O O O O O O Zr In In O Zr O O Zr In O O O O Zr O", "tags": "1110011111001010100011011001101010001010101110000111001010011011011101011112112112111111121112112111212211211121221112212111221212211211211122111111111111111111111111", "positions_angstrom": [[0.097, 0.44, 11.002], [4.411, 4.554, 10.767], [2.915, 8.294, 11.347], [3.596, 3.694, 6.655], [5.059, 10.08, 8.475], [8.462, 2.39, 12.006], [3.569, 9.718, 14.785], [10.263, 9.994, 12.303], [7.541, 6.25, 18.805], [1.793, 7.175, 11.709], [6.963, 6.134, 8.243], [6.933, 4.547, 8.533], [9.601, 8.448, 12.255], [4.485, 0.013, 5.265], [9.786, 1.776, 11.274], [4.47, 0.942, 7.779], [1.692, 0.401, 10.785], [0.477, 1.61, 7.922], [4.698, 9.013, 7.327], [1.615, 8.083, 7.114], [5.196, 3.2, 12.87], [10.19, 5.713, 9.405], [4.222, 6.594, 6.608], [0.402, 4.191, 11.654], [9.0, 2.942, 13.431], [10.227, 4.294, 7.264], [6.672, 10.283, 8.642], [4.233, 8.954, 12.017], [4.191, 0.701, 14.685], [5.058, 1.201, 6.262], [1.321, 1.988, 13.166], [3.952, 9.093, 5.864], [9.936, 10.316, 9.692], [4.401, 7.62, 5.327], [2.312, 8.982, 5.905], [0.42, 6.954, 7.042], [1.9, 9.816, 14.885], [8.428, 6.353, 7.54], [4.383, 3.314, 9.703], [5.656, 6.439, 7.35], [0.263, 7.659, 11.479], [4.059, 3.789, 8.203], [3.277, 0.622, 10.649], [3.398, 2.165, 10.286], [7.237, 3.253, 9.464], [4.502, 2.638, 5.811], [7.608, 0.792, 7.743], [0.862, 3.185, 7.739], [8.03, 2.126, 8.614], [6.931, 7.459, 11.158], [4.478, 5.679, 13.405], [0.835, 4.892, 10.236], [9.959, 5.845, 7.781], [2.048, 3.235, 6.639], [5.619, 8.424, 11.431], [10.395, 0.1, 8.176], [6.875, 7.038, 9.584], [1.39, 3.783, 9.166], [3.802, 5.15, 6.007], [4.012, 10.008, 9.692], [4.128, 0.155, 11.99], [8.996, 0.065, 7.314], [2.725, 4.089, 12.721], [4.262, 4.42, 12.387], [0.916, 9.347, 7.915], [1.187, 3.578, 12.967], [5.806, 2.572, 9.758], [6.975, 6.201, 12.125], [6.688, 1.162, 6.427], [1.984, 5.97, 10.636], [2.917, 7.122, 7.523], [7.966, 3.491, 10.889], [4.149, 10.115, 20.508], [4.183, 5.207, 19.06], [10.037, 9.602, 19.453], [6.999, 0.051, 24.49], [0.443, 4.856, 18.366], [10.623, 1.907, 15.902], [8.929, 5.828, 22.85], [2.089, 4.17, 17.446], [5.686, 5.992, 16.444], [10.193, 3.787, 22.109], [7.843, 4.785, 15.049], [6.228, 1.263, 17.226], [5.801, 8.333, 16.82], [1.224, 6.356, 19.485], [6.094, 9.783, 19.847], [4.597, 4.272, 17.261], [0.445, 2.195, 21.089], [5.527, 5.628, 23.36], [9.383, 7.416, 20.625], [5.841, 2.239, 21.392], [5.038, 7.642, 18.596], [3.84, 9.219, 23.318], [8.074, 3.173, 19.024], [10.581, 5.68, 21.446], [7.866, 7.406, 22.144], [4.083, 2.244, 20.232], [6.635, 2.137, 15.243], [2.254, 6.692, 16.329], [6.911, 4.629, 24.334], [1.759, 0.711, 20.304], [0.631, 7.329, 22.614], [5.759, 9.67, 23.3], [5.945, 6.087, 19.878], [6.592, 8.025, 20.677], [7.673, 2.494, 22.4], [6.574, 5.818, 21.713], [6.7, 1.395, 19.403], [3.755, 7.296, 20.914], [2.251, 2.291, 22.235], [9.872, 6.42, 17.52], [3.003, 0.363, 22.062], [6.325, 7.698, 23.47], [9.688, 1.881, 19.487], [3.071, 7.173, 19.107], [9.473, 4.571, 19.764], [6.645, 0.083, 21.683], [4.885, 3.915, 22.337], [9.384, 8.152, 13.815], [3.773, 6.359, 23.862], [3.074, 3.806, 21.25], [7.902, 7.61, 16.669], [9.002, 7.98, 18.568], [8.808, 9.085, 22.761], [10.152, 0.619, 22.205], [5.03, 10.309, 18.096], [9.164, 2.215, 24.439], [3.952, 8.879, 16.104], [2.1, 5.454, 21.827], [4.72, 1.105, 22.886], [7.915, 5.56, 16.884], [4.317, 2.208, 17.454], [8.441, 0.744, 23.32], [7.261, 1.329, 12.341], [10.431, 9.148, 21.538], [8.566, 3.87, 23.535], [1.461, 3.613, 19.981], [8.33, 1.532, 17.304], [6.584, 3.882, 20.148], [2.723, 7.487, 22.618], [1.718, 9.418, 22.366], [5.727, 1.53, 13.601], [3.294, 0.716, 18.916], [0.306, 0.564, 14.199], [8.239, 8.423, 11.404], [6.619, 10.108, 16.085], [4.079, 8.747, 13.598], [7.396, 9.189, 18.426], [6.615, 3.704, 17.505], [1.916, 6.784, 13.257], [2.558, 5.591, 14.698], [6.443, 6.093, 14.099], [2.132, 2.58, 16.163], [3.689, 3.965, 15.459], [8.271, 9.08, 15.23], [0.962, 4.306, 14.432], [6.54, 8.072, 14.692], [10.174, 0.63, 17.95], [1.576, 8.608, 16.636], [2.432, 8.96, 18.503], [1.712, 0.966, 17.594], [9.224, 3.946, 17.238], [10.015, 9.282, 16.842], [8.658, 2.744, 15.42], [8.83, 0.46, 14.721]]}, "run_times": ["melt and quench of 2 cells with the learned potential PET-MAD, 64 runs (166 atoms): 2,356 to 4,833 s each on 4 vCPUs (AMD EPYC, Intel Xeon).", "r²SCAN relaxation, 128 runs (166 atoms): 92 to 1,070 s each on 16 vCPUs (AMD EPYC, Intel Xeon).", "HSE06 single point, 4 runs (166 atoms): 469 to 972 s each on 16 vCPUs (AMD EPYC, Intel Xeon)."]}